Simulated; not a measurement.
{"formula": "Y3BiSe6", "space_group": "P2_1/m", "property": "refractive index and optical absorption", "method": {"name": "r²SCAN+rVV10 by independent particles, moved to HSE06's gap, without excitons, local fields, phonons or spin–orbit coupling", "program": "dft", "known_error": "In our tests on 54 crystals with direct gaps over 1.2 eV, it missed the refractive index measured below the gap by 3% on average, while Abbe numbers were about a quarter too high, and absorption near the edge was often only half the measured."}, "notes": ["If p, d or f levels of Bi form a band edge, spin–orbit coupling mixes them, which can brighten a weak or forbidden transition, though not one that parity forbids, and can shrink the spread between polarisations.", "The onsets share the error of HSE06's gap. In our tests on 56 compounds of Tl, Pb or Bi, HSE06 without spin–orbit coupling missed the measured gap by 0.5 eV on average, and was usually too wide.", "Coordinates of k are in the reciprocal axes of the conventional cell.", "The remaining notes are on the crystal's structure and ground state.", "Without spin–orbit coupling, the gap in r²SCAN+rVV10 of a compound of Pb, Bi or Po can be far wider than the real one, as it is in PbTe and Bi₂Te₃.", "With spin–orbit coupling a gap in r²SCAN+rVV10 is usually too narrow, so it needn't be nearer the real one than the gap without."], "caution": "Some of these results are doubtful; see the notes after them.", "values": {"refractive_index_at_long_wavelengths": 2.96, "electronic_permittivity": 8.77, "refractive_index_at_589_nm": 3.41, "refractive_index_at_589_nm_by_polarisation": {"at 30° from a": 3.34, "along b": 3.43, "at 11° from c": 3.45}, "birefringence_at_long_wavelengths": 0.076, "birefringence_at_589_nm": 0.115, "abbe_number": null, "onset_of_direct_absorption_at_1_per_μm_eV": 2.32, "onset_above_band_gap_eV": 0.17, "onset_of_direct_absorption_at_10_per_μm_eV": 2.8, "direct_absorption_at_589_nm_per_μm": 0, "efficiency_of_an_ideal_solar_cell_0.5_μm_thick_by_direct_absorption_percent": 15.2}, "structure": {"cell": {"a": 11.653, "b": 4.136, "c": 11.834, "beta": 109.4}, "sites": [["Y", "2e", 0.0693, 0.25, 0.1656], ["Y", "2e", 0.3404, 0.25, 0.9199], ["Y", "2e", 0.8298, 0.25, 0.505], ["Bi", "2e", 0.478, 0.25, 0.3141], ["Se", "2e", 0.0141, 0.25, 0.3814], ["Se", "2e", 0.1053, 0.25, 0.9371], ["Se", "2e", 0.3841, 0.25, 0.5297], ["Se", "2e", 0.5808, 0.25, 0.9068], ["Se", "2e", 0.6983, 0.25, 0.2542], ["Se", "2e", 0.764, 0.25, 0.7217]], "relaxed_in": "r²SCAN+rVV10", "starting_structure": "a calculated one from the Alexandria database"}, "ground_state": {"method": "r²SCAN+rVV10", "program": "dft", "energy_above_hull_meV_per_atom": 29, "magnetic_order": "none"}, "notes_on_the_results": {"notes": ["Every transition is moved up by 0.36 eV, which makes the least direct gap 2.16 eV, as in HSE06. That is also its band gap, to within 0.02 eV.", "The transition across r²SCAN+rVV10's least direct gap, at a point near k = (0.33, 0, 0), is weak: its Kane energy 2|p|²/m is 0.08 eV, as a mean over polarisations. The first transition at that point whose mean Kane energy is 1 eV or more lies 0.68 eV higher.", "Some polarisation reaches 1 per μm at 2.29 eV, and at 2.52 eV all of them do, a spread of 0.23 eV. The first polarisation lies at 39° from a and the last at 28° from a, 67° apart.", "Up to 9 eV, the mean ε₂, smoothed by 0.1 eV, has a peak of 18 at 3.8 eV.", "The mean index rises by 0.5248 from 656 to 486 nm, for an Abbe number of 4.6, which doesn't count, since the crystal absorbs at or near those wavelengths.", "Sunlight (AM1.5G) offers 11.6 mA/cm² above the band gap of 2.15 eV, of which a film 500 nm thick on a mirror, with no reflection at its front, absorbs 9.0. With only the radiative loss of a perfect absorber with that gap, a film's efficiency would be 15.2%.", "Spin–orbit coupling, which is left out, narrows the least direct gap by 0.64 eV, and may move the onsets by as much. The absorption at 589 nm could then be much stronger. A solar cell's efficiency could be far from this one.", "The remaining notes are on the crystal's structure and ground state.", "The ground state's band edges weren't searched for again with spin–orbit coupling, so its gap with that may be too wide."]}, "run_times": {"this_property": ["HSE06 single point with band energies (20 atoms, 18 k-points, bands at 8 k-points): 44 s on 16 vCPUs (AMD EPYC).", "r²SCAN+rVV10 single point with independent-particle optics (20 atoms, 36 k-points, 271 bands, k·p interpolation between the k-points): 44 s on 16 vCPUs (AMD EPYC).", "r²SCAN+rVV10 single point with independent-particle optics (20 atoms, 36 k-points, 1 k-point for the optics, 66 empty bands): 27 s on 16 vCPUs (Intel Xeon).", "Together these used 31 vCPU-minutes."]}}